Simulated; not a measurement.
{"formula": "La3AuO6", "space_group": "P2/m", "property": "lattice thermal conductivity", "of": {"temperature_K": 300}, "method": {"name": "the phonons' Boltzmann equation with three-phonon, four-phonon and isotope scattering, and wave-like tunnelling between branches, on forces from r²SCAN", "program": "The DFT code, phono3py 4.13 and FourPhonon 1.3, with our own scripts for the force constants", "known_error": "In our test of r²SCAN near 300 K on 7 crystals with such strongly damped phonons, it was typically a factor of 1.4 from the measured value, and mostly too low. Our tests had no runs at half the displacements."}, "notes": ["The crystal is taken as perfectly ordered, and any mixing of its elements on one kind of site, as in a solid solution, would usually lower the conductivity, and greatly if their masses differ widely.", "The conductivity is a mean over directions, for the perfect lattice as it is at 0 K, whether or not that survives to this temperature.", "The force constants were fitted to the forces in 142 randomly displaced supercells, with Born charges found by perturbation theory with r²SCAN.", "The strongest bonds set the cubic forces' share, which says little of a loosely held atom.", "The carriers' medians are weighted by the heat that each mode carries, and that of the free path needn't be the product of the other two. These medians follow whichever modes still carry the heat, so more scattering can raise them.", "The carriers' speed along a direction is only its part that way, and the figures that name no direction are of the mean.", "Branches are counted from the lowest at each wavevector.", "The phonons' mesh has 819 wavevectors, and a listed mode's share of the heat is that of all its equivalent wavevectors together. The modes nearest Γ also stand for the longer waves that the mesh misses, so their shares, and those of the lowest frequencies, depend on the mesh.", "Tunnelling between branches is in the conductivity, and is left out of the shares of the heat and of the medians.", "An element's sites are numbered in the order in which the structure lists them.", "Wavevectors q are in the reciprocal axes of the conventional cell.", "The values leave out spin–orbit coupling.", "The remaining notes are on the crystal's structure and ground state.", "In our tests on compounds of Rh, Ir, Pd, Pt or Au with oxygen or a halogen, the gap in r²SCAN was typically 30 to 50% narrower than HSE06's, which may itself be too wide."], "caution": "Some of these results are doubtful; see the notes after them.", "structure": {"cell": {"a": 3.993, "b": 5.75, "c": 6.978, "beta": 104.17}, "sites": [["La", "1a", 0, 0, 0], ["La", "2n", 0.3859, 0.5, 0.726], ["Au", "1c", 0, 0, 0.5], ["O", "2j", 0.5, 0.2536, 0], ["O", "4o", 0.1378, 0.2494, 0.3335]], "relaxed_in": "r²SCAN", "starting_structure": "a calculated one, made by putting other elements into a structure from the Materials Project or the Crystallography Open Database and relaxing it with the learned potential PET-OMat"}, "values": {"conductivity_W_per_m_K": 2.8, "conductivity_by_axis_W_per_m_K": {"a": 3.1, "b": 3.5, "c": 1.9}, "principal_conductivities_W_per_m_K": [1.6, 3.1, 3.5], "isotopically_pure_conductivity_W_per_m_K": 2.8, "conductivity_in_100_nm_grains_W_per_m_K": 2.3, "conductivity_by_axis_within_one_100_nm_grain_W_per_m_K": {"a": 2.5, "b": 2.9, "c": 1.7}, "frequency_below_which_heat_is_carried_in_100_nm_grains_cm-1": {"50%": 87, "90%": 421}, "percent_of_heat_by_the_lowest_three_branches_in_100_nm_grains": 48, "lattice_thermal_diffusivity_mm2_per_s": 1.2, "isochoric_heat_capacity_MJ_per_m3_K": 2.23, "heat_carriers": {"median_free_path_nm": 6.2, "median_speed_km_per_s": 2.5, "median_lifetime_ps": 2.7, "percent_of_heat_capacity_that_carries_half_the_heat": 3.0}, "heat_carriers_along_the_best_direction": {"median_speed_km_per_s": 2.0, "median_lifetime_ps": 3.1, "percent_of_heat_capacity_that_carries_half_the_heat": 1.2}, "heat_carriers_along_the_worst_direction": {"median_speed_km_per_s": 1.3, "median_lifetime_ps": 1.6, "percent_of_heat_capacity_that_carries_half_the_heat": 3.4}, "frequency_below_which_heat_is_carried_cm-1": {"50%": 71, "90%": 385}, "percent_of_heat_by_frequency_cm-1": {"0 to 50": 36, "50 to 100": 28, "100 to 150": 12, "150 to 200": 5, "200 to 250": 2, "250 to 300": 3, "300 to 350": 3, "350 to 400": 3, "400 to 450": 2, "450 to 500": 3, "over 500": 4}, "percent_of_heat_by_branch": {"1": 12, "2": 35, "3": 10, "4": 5, "5": 3, "6": 2, "7 to 30": 34}, "modes_that_carry_the_most_heat": [{"branch": 2, "at": "q = (1/13, 0, 0)", "equivalent_wavevectors": 2, "frequency_cm-1": 18, "speed_km_per_s": 3.2, "lifetime_ps": 90, "percent_of_heat": 4.9}, {"branch": 2, "at": "q = (1/13, 1/9, 0)", "equivalent_wavevectors": 4, "frequency_cm-1": 27, "speed_km_per_s": 2.9, "lifetime_ps": 56, "percent_of_heat": 4.3}, {"branch": 3, "at": "q = (0, 1/9, 0)", "equivalent_wavevectors": 2, "frequency_cm-1": 39, "speed_km_per_s": 5.9, "lifetime_ps": 15, "percent_of_heat": 2.7}, {"branch": 2, "at": "q = (0, 1/9, 0)", "equivalent_wavevectors": 2, "frequency_cm-1": 17, "speed_km_per_s": 2.7, "lifetime_ps": 72, "percent_of_heat": 2.7}, {"branch": 2, "at": "q = (1/13, 1/9, −1/7)", "equivalent_wavevectors": 4, "frequency_cm-1": 36, "speed_km_per_s": 3.3, "lifetime_ps": 25, "percent_of_heat": 2.4}, {"branch": 3, "at": "q = (1/13, 0, 0)", "equivalent_wavevectors": 2, "frequency_cm-1": 33, "speed_km_per_s": 4.8, "lifetime_ps": 14, "percent_of_heat": 1.6}, {"branch": 3, "at": "q = (1/13, 1/9, 0)", "equivalent_wavevectors": 4, "frequency_cm-1": 48, "speed_km_per_s": 5.3, "lifetime_ps": 5.1, "percent_of_heat": 1.3}, {"branch": 2, "at": "q = (1/13, 2/9, 0)", "equivalent_wavevectors": 4, "frequency_cm-1": 41, "speed_km_per_s": 2.9, "lifetime_ps": 18, "percent_of_heat": 1.1}], "heat_capacity_weighted_anharmonic_linewidth_percent_of_frequency": 4.3, "cubic_forces_at_classical_thermal_displacements_percent_of_harmonic": 15, "four_phonon_percent_of_heat_carrying_phonons_scattering": 14, "tunnelling_percent_of_conductivity": 13}, "ground_state": {"method": "r²SCAN", "program": "dft", "energy_above_hull_meV_per_atom": 0, "magnetic_order": "none"}, "notes_on_the_results": {"notes": ["Each supercell was also run at half its displacements. The harmonic constants were fitted to the combination of both sets of forces in which the quartic ones cancel.", "The direction of the lowest principal value lies 13° from the normal to a and b.", "The conductivity would be 23% higher without four-phonon scattering, and 6% lower in the relaxation-time approximation.", "Our own correction for the longest sound waves, which phono3py's mesh samples poorly, gives 8% of the conductivity.", "The grains' walls are taken to scatter every phonon. The conductivity in grains includes 0.37 W/(m K) of tunnelling, which was calculated again with the walls' scattering added to the modes' widths. The values by axis within one grain include tunnelling.", "Tunnelling isn't calculated again for the mean values without four-phonon scattering and with one isotope of each element, but is held at 0.37 W/(m K).", "By the fitted force constants, the lowest optical mode at Γ is 50 cm⁻¹, with 50% of its kinetic energy on O (48% on O2) and 50% on La (50% on La2); and the lowest mode of the waves that double the cell, at q = (0, 0, 1/2), is 4 cm⁻¹, moving the atoms mostly along b, with 64% of its kinetic energy on La (53% on La2 and 11% on La1) and 36% on O (33% on O2). Under 40 cm⁻¹ the fit can be off by tens of cm⁻¹, and can hide a weak instability. A mode can be low because its atoms are heavy, so these shares needn't show which atom is held most loosely.", "At 300 K its phonons are strongly damped. Heat then also shifts their frequencies, which is left out, and can change the value by a third or more.", "In its harmonic spectrum, by frozen waves, a mode at Γ or on the zone's boundary is too soft, beside the calculation's noise, to be sure of its frequency or that it's real.", "The remaining notes are on the crystal's structure and ground state.", "The crystal's relaxation began in space group P-1 with 10 atoms in the primitive cell, and ended within 0.03 Å of the higher symmetry of space group P2/m."]}, "run_times": {"this_property": ["Drawing of randomly displaced supercells: 3 s on 4 vCPUs (AMD EPYC).", "r²SCAN single point, 262 runs: from 11 s (40 atoms, 6 k-points) to 1.9 min (50 atoms, 6 k-points) on 4 vCPUs, summing to 2.2 h.", "r²SCAN single point, 26 runs (50 atoms): from 10 s (2×2×2 k-mesh) to 18 s (10 k-points) on 16 vCPUs (AMD EPYC), summing to 5.6 min.", "r²SCAN DFPT permittivity and Born charges with their ground state (10 atoms, 90 k-points, further k-points of its own for the field's response): 18 s on 16 vCPUs (AMD EPYC).", "phono3py and FourPhonon, phonon Boltzmann transport with three-phonon scattering and randomly sampled four-phonon processes, after a fit of force constants to given forces (10 atoms, 819 three-phonon q-points): 6.4 min on 16 vCPUs (AMD EPYC).", "Together these used 12 vCPU-hours."]}}